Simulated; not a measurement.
{"property": "adsorption energy", "adsorbate": "HfI4", "adsorbate_name": "hafnium tetraiodide", "adsorbate_formula": "HfI4", "surface": "bare C54-TiSi₂(001)", "series": ["Adsorption of compounds of Hf on bare C54-TiSi₂(001), changing the ligands", "Adsorption of the compounds MI4 on bare C54-TiSi₂(001), changing the central atom M", "Adsorption of HfI4 on bare silicides and aluminides, changing the compound"], "definition": "The energy of the slab with one adsorbate, less those of the relaxed clean slab and the free adsorbate, so that a negative one means binding. It has no zero-point, thermal or spin–orbit term.", "method": "Plane-wave PAW DFT, with a dipole correction and Gaussian smearing of 0.2 eV, extrapolated to none. r²SCAN+rVV10 relaxed the slabs at a cutoff of 570 eV with a shifted 2×2 mesh, and their energies are single points with a Γ-centred 3×3 mesh. rev-vdW-DF2, vdW-DF2 and optB88-vdW each relaxed the lowest structure and its references again, with no search of its own (so a looser form may be lower in it) and with the slab scaled to its own lattice, at 510 eV (570 for vdW-DF2 and optB88-vdW). The free adsorbate is in a box, at Γ with 0.01 eV of smearing. The DFT code's cutoffs are the middle of a smooth edge, and its single points have its search for lower electronic states. The slab's runs have no spin.", "slab": "The slab was cut from the bulk crystal, with 4 atomic layers. The lowest 2 are held at the bulk's places. Its cell has 32 Ti and 64 Si, and one adsorbate on one side, which is 0.64 per nm².", "search": "The learned potential PET-MAD with D3 and another learned potential proposed poses from 208 starts and 48 further moves. DFT took a few steps in 7 trials, and went on to relax 3. The search was for the whole molecule, and didn't look for its reactions, whose products may lie much lower. Starts were put in contact, so a barrier may lie between the gas and a structure here.", "known_errors": "This sort of face wasn't checked against measurements. On others r²SCAN+rVV10 mostly bound small adsorbates too strongly, with mean errors of 23% for atoms, radicals and CO on bare metals, 31% for other molecules there and 41% on bare conducting compounds. Against the RPA on its own structures, on Cu, Ru, Mo and TiN, r²SCAN+rVV10 bound molecules more strongly by 0.42 eV on average (44%, in 38 cases), and atoms and radicals by 0.45 eV (12%, in 17). rev-vdW-DF2 did so by 21% and 13%. In 70 random cases, two searches that were at least as thorough as this one differed by over 0.05 eV in five (by up to 1.2 eV, or about 50%), and in a sixth only one of them found a minimum with the molecule whole. So a lower structure is missed in a few per cent or more. In 25 cases, 1.3 to 2 times the area moved the energy by 0.02 eV on average (1%), and 0.19 at most. On ten metallic faces two more held layers moved CO's and O's energies by 0.06 eV on average (2%), and by 0.13 at most.", "notes": ["This four-layer slab takes a slight (2×1) distortion, which is calculated and not a measured one.", "The energies here count from a higher, metastable form."], "adsorption_energy_eV": {"r²SCAN+rVV10": -4.85, "rev-vdW-DF2": -4.68, "vdW-DF2": null, "optB88-vdW": -4.63}, "why_null": {"vdW-DF2": "The slab doesn't keep its form in that functional, where atoms of the clean one moved by up to 1.0 Å."}, "agreement": "The 3 functionals agree on the sign. They span 0.22 eV, or 5% of r²SCAN+rVV10's value.", "log10_of_the_desorption_rate_per_s": {"about": "Only an estimate, which takes the binding energy for the barrier. Its prefactor of 1e16 per second is assumed, and could be off by two or three powers of ten. Each 0.1 eV of error in the energy is about another, and r²SCAN+rVV10 mostly binds too strongly, so the true rate is probably higher, and may lie outside the range. A reaction may come first.", "150 °C": {"r²SCAN+rVV10": -42, "range_over_the_functionals": [-42, -39]}, "300 °C": {"r²SCAN+rVV10": -27, "range_over_the_functionals": [-27, -25]}}, "in_r²SCAN+rVV10": {"geometry": {"about": "A bond here is a distance within 0.4 Å of the sum of two covalent radii, or 0.3 Å with H.", "binding": "Its Hf is bonded to 2 Si and 2 Ti of the surface; 4 of its I are each bonded to 1 Ti of the surface.", "bonds_to_the_surface": {"adsorbate Hf (which had bonds to 4 I) to surface Si": {"ang": [2.59, 2.59], "bond_index_ICOBI": [0.71, 0.71]}, "adsorbate I (which had bonds to 1 Hf) to surface Ti": {"ang": [2.83, 2.84, 2.94, 2.94], "bond_index_ICOBI": [0.42, 0.42, 0.4, 0.4]}, "adsorbate Hf (which had bonds to 4 I) to surface Ti": {"ang": [3.23, 3.23], "bond_index_ICOBI": [0.29, 0.29]}}, "height_of_its_lowest_Hf_over_the_outermost_Si_and_Ti_ang": 2.24, "its_most_changed_bonds_free_and_adsorbed_ang": {"Hf–I": [[2.661, 3.056], [2.661, 3.055], [2.661, 2.823], [2.661, 2.822]]}, "largest_move_in_the_slab_but_for_H_ang": {"Si": 0.33}, "shortest_distance_to_its_periodic_images_ang": 6.92}, "parts_of_the_energy_eV": {"straining_the_slab": 0.44, "straining_the_adsorbate": 3.2, "joining_the_two_in_those_shapes": -8.49}, "rVV10's_term_within_the_whole_eV": -0.9, "bader_charges_e": {"net_on_the_adsorbate's_atoms": -0.76, "at_its_closest_bonds_before_and_after": {"surface Si": [-0.66, -0.69], "adsorbate Hf (which had bonds to 4 I)": [2.0, 1.58], "adsorbate I (which had bonds to 1 Hf)": [-0.5, -0.59], "surface Ti": [1.23, 1.29]}}, "dipole_of_the_free_adsorbate_debye": 0.01, "work_function_clean_and_covered_eV": [3.84, 4.19], "d_band_centre_of_the_clean_site_from_the_fermi_level_eV": {"Ti": 0.97}, "vibrations": {"about": "Harmonic and unscaled. The slab is fixed but for atoms bonded to the adsorbate (unless 6.5 or more times as heavy as their partner), so some modes are partly the slab's. The zero-point change is with all of it fixed. The adsorbed list has only modes with over 12% of their kinetic energy on the adsorbate, so it may lack the Hf–Si, I–Ti and Hf–Ti stretching against the surface, in which mostly the slab's lighter atom moves. Modes against the surface are rough, and those under 100 cm⁻¹ aren't listed.", "free_per_cm": [218, 217, 217, 166], "adsorbed_per_cm": [169, 146, 111, 103], "change_of_zero_point_energy_on_adsorption_eV": 0.01}, "structure": {"about": "In Å, from the slab's nearest atom, with z along the outward normal.", "cell_ang": [[12.547, 0.0, 0.0], [-1.763, 12.492, 0.0], [0.0, 0.0, 27.0]], "adsorbate": ["Hf 1.32 -0.17 2.22", "I 0.65 -2.84 2.87", "I 4.21 -0.93 2.81", "I 1.98 2.50 2.86", "I -1.58 0.59 2.81"], "nearest_atoms_of_the_slab": ["Si 0.00 0.00 0.00", "Si 2.63 -0.34 0.00", "Ti 1.77 2.18 0.05", "Ti 0.86 -2.52 0.05", "Ti 5.34 -0.94 0.10", "Ti -2.71 0.60 0.09", "Si -0.97 2.86 -0.10", "Si 3.60 -3.20 -0.10", "Si 3.44 4.40 -0.07", "Si -0.81 -4.74 -0.07", "Si 4.57 1.52 -0.10", "Si -1.93 -1.86 -0.10", "Si 0.88 4.85 0.01", "Si 1.75 -5.19 0.01"]}}, "as_the_other_functionals_relaxed_it": {"rev-vdW-DF2": {"lattice_longer_by_percent": 0.6, "bond_from_its_Hf_to_Si_ang": 2.59}, "optB88-vdW": {"lattice_longer_by_percent": 1.0, "bond_from_its_Hf_to_Si_ang": 2.6}}, "orbital_levels_from_the_vacuum_eV": {"about": "An empty level within 1.2 eV of the vacuum is left out.", "r²SCAN+rVV10": {"free_adsorbate": {"highest_filled": -7.1, "lowest_empty": -3.16}}}, "runs_below": "They are those on the slab with its adsorbate, and any that ran out of memory. The references' had like inputs, and are left out with their warnings. The first steps were stopped after six on purpose, which the DFT code can call a failure.", "run_times": ["relaxations with a learned potential, and not DFT (101 atoms): 31 s on one shared H100.", "search for poses with the learned potential PET-MAD-S 1.6.0 and D3 (101 atoms): 1,013 s on 16 vCPUs (AMD EPYC).", "r²SCAN+rVV10 first steps from several poses in the DFT code, 2 runs (101 atoms): 754 to 894 s each on 8 vCPUs (AMD EPYC, Intel Xeon).", "r²SCAN+rVV10 relaxation, 3 runs (101 atoms): 190 to 709 s each on 8 vCPUs (AMD EPYC, Intel Xeon).", "r²SCAN+rVV10 forces at displaced structures, for vibrations, in the DFT code (101 atoms): 15,697 s on 8 vCPUs (Intel Xeon).", "r²SCAN+rVV10 single point (101 atoms): 415 s on 16 vCPUs (AMD EPYC).", "rev-vdW-DF2 relaxation (101 atoms): 388 s on 8 vCPUs (AMD EPYC).", "rev-vdW-DF2 single point (101 atoms): 180 s on 16 vCPUs (Intel Xeon).", "vdW-DF2 relaxation (101 atoms): 422 s on 8 vCPUs (Intel Xeon).", "vdW-DF2 single point (101 atoms): 114 s on 16 vCPUs (AMD EPYC).", "optB88-vdW relaxation (101 atoms): 239 s on 8 vCPUs (Intel Xeon).", "optB88-vdW single point (101 atoms): 201 s on 16 vCPUs (Intel Xeon)."]}